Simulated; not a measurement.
{"formula": "Na3Np2ZrS6", "space_group": "C2/m", "property": "band gap", "method": {"name": "HSE06, without phonons or spin–orbit coupling", "program": "dft", "known_error": "We have no test on such magnets, and in our tests on four magnetic dioxides of actinides HSE06 missed the measured gap by 0.3 eV on average."}, "notes": ["Whether the gap is direct is judged in the zone of the magnetic cell, which is twice as large as the crystal's primitive cell and folds its bands.", "HSE06 with spin–orbit coupling isn't set up here for magnets.", "Spin–orbit coupling, which is left out, splits a partly filled f shell, and may change this gap markedly.", "The remaining notes are on the crystal's structure and ground state.", "A partly filled 5f shell has several states in r²SCAN, and a calculation can end in one that is up to 0.1 eV per atom above the lowest, with another gap and another ranking of the magnetic orders. In our tests, r²SCAN's volumes for metals with moments on uranium, plutonium or americium ran from 6% too small to 15% too large.", "The ground state's moments on neptunium are the spins alone, without the orbital moments that spin–orbit coupling brings. The real moments on neptunium, and their order, may be quite different, and in many such metals they vanish.", "DFT can miss strong correlation in the 5f bands of neptunium, so the real states at the Fermi level may be quite different.", "r²SCAN can give a metal moments that are too large, or that the real one lacks, and can choose the wrong order."], "caution": "The crystal's structure or ground state is in some doubt; see the notes after the results.", "structure": {"cell": {"a": 6.902, "b": 11.815, "c": 7.038, "beta": 108.63}, "sites": [["Na", "2a", 0, 0, 0], ["Na", "4g", 0, 0.3334, 0], ["Np", "4h", 0, 0.1706, 0.5], ["Zr", "2d", 0, 0.5, 0.5], ["S", "4i", 0.262, 0, 0.7258], ["S", "8j", 0.2381, 0.3423, 0.7326]], "relaxed_in": "r²SCAN", "starting_structure": "a calculated one from the Alexandria database"}, "values": {"band_gap_eV": 0.16, "gap_type": "indirect", "least_direct_gap_eV": 0.38, "band_gap_with_spin_orbit_eV": null}, "ground_state": {"method": "r²SCAN", "program": "dft", "energy_above_hull_meV_per_atom": 27, "band_gap_eV": 0.0, "band_gap_with_spin_orbit_eV": 0.0, "magnetic_order": "antiferromagnetic", "kind_of_order_is_decided_in_this_method": false}, "notes_on_the_results": {"notes": ["The remaining notes are on the crystal's structure and ground state.", "The magnetic order is undecided, since the lowest states are too close to rank with confidence."]}, "run_times": {"this_property": ["HSE06 single point with band energies, 3 runs (24 atoms, 30 k-points, bands at 7 k-points, spin-polarised): 27 to 54 min each on 32 vCPUs (Intel Xeon), summing to 1.8 h.", "PBEsol+U single point, 2 runs (24 atoms, 9 k-points, spin-polarised): 25 to 36 s each on 4 vCPUs (Intel Xeon).", "PBEsol+U single point (24 atoms, 9 k-points, spin-polarised): 94 s on 16 vCPUs (Intel Xeon).", "PBEsol+U search for the lowest filling of the orbitals (24 atoms, 9 k-points, spin-polarised, light settings): 3.3 min on 4 vCPUs (Intel Xeon).", "Together these used 59 vCPU-hours."]}}